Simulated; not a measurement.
{"material": "amorphous Ba₃₀Si₃₀Zr₂₂La₁₈ oxide", "nominal_atomic_percent": {"Ba": 11.49, "La": 6.9, "O": 61.69, "Si": 11.49, "Zr": 8.43}, "how_its_cells_were_made": "The learned potential PET-MAD-S 1.6 cooled 6 melts of about 100 atoms (starting temperature 4100 to 4300 K) at 90 to 96 K/ps, with its pressure corrected to DFT's, to 45% of their starting temperature, and then to 300 K in a few ps. VASP, in r²SCAN+rVV10 without spin, then relaxed each glass's atoms and volume at 0 K. Springs kept the hot anions from pairing. So fast a quench leaves more disorder than a real glass has, and the composition may really crystallise or unmix.", "cell": "Number 3 of 6. One cell's values scatter about the glass's.", "atoms_in_the_cell": {"Ba": 12, "La": 6, "O": 61, "Si": 12, "Zr": 8}, "structure": {"method": "A learned potential's quench, last relaxed in r²SCAN+rVV10 by our DFT code.", "cubic_cell_side_angstrom": 11.647, "positions_angstrom": {"Ba": [[2.64, 10.37, 10.32], [9.48, 7.23, 0.46], [8.54, 0.04, 7.0], [10.02, 8.61, 4.69], [1.77, 3.41, 6.9], [4.37, 0.05, 6.26], [8.54, 2.65, 0.3], [9.84, 4.64, 8.34], [8.63, 11.24, 2.57], [1.09, 6.66, 9.9], [5.08, 10.06, 2.23], [10.76, 4.15, 3.94]], "La": [[1.63, 2.58, 10.87], [1.35, 11.57, 2.91], [3.47, 6.83, 4.64], [3.53, 5.09, 1.43], [6.62, 5.17, 6.02], [4.4, 5.07, 9.09]], "O": [[4.88, 1.16, 1.22], [6.93, 9.98, 4.25], [1.15, 7.93, 6.14], [1.36, 4.77, 0.34], [7.89, 11.58, 0.07], [7.63, 8.82, 6.56], [6.14, 1.61, 10.68], [7.12, 6.91, 10.34], [6.47, 7.3, 4.68], [8.25, 10.04, 9.22], [3.72, 0.4, 3.41], [8.57, 7.53, 2.84], [0.8, 11.02, 5.4], [4.49, 6.51, 7.03], [3.58, 2.26, 5.51], [8.17, 2.23, 2.87], [11.03, 1.28, 6.75], [10.69, 5.21, 10.76], [1.57, 5.48, 5.23], [8.46, 2.41, 8.46], [0.68, 9.15, 9.1], [11.15, 2.93, 0.42], [3.74, 7.49, 9.57], [7.51, 5.34, 0.85], [4.45, 4.7, 4.98], [8.47, 3.49, 5.31], [0.23, 2.44, 8.91], [5.94, 8.8, 9.01], [3.53, 1.06, 10.48], [10.46, 9.61, 11.41], [4.18, 3.34, 11.49], [4.15, 3.07, 2.98], [6.1, 2.59, 4.67], [0.51, 5.72, 7.62], [9.9, 11.49, 4.81], [5.28, 10.12, 11.19], [6.27, 0.47, 8.35], [10.7, 6.3, 5.5], [3.04, 9.76, 7.61], [10.6, 9.82, 7.24], [7.14, 4.69, 3.51], [11.03, 10.05, 2.36], [2.32, 1.78, 1.64], [5.12, 5.86, 11.36], [6.85, 4.23, 10.14], [2.47, 4.19, 9.26], [7.77, 6.15, 7.69], [0.97, 11.07, 0.55], [1.27, 0.1, 8.13], [5.57, 3.63, 7.62], [3.47, 8.12, 0.58], [9.68, 7.78, 9.23], [5.03, 9.08, 5.88], [0.87, 8.42, 0.82], [10.44, 0.17, 9.14], [2.14, 6.77, 2.51], [2.57, 9.38, 2.74], [0.18, 1.63, 4.23], [6.37, 8.01, 1.11], [4.8, 6.41, 2.77], [10.68, 5.24, 1.74]], "Si": [[6.56, 8.81, 5.31], [11.56, 0.99, 8.32], [11.62, 9.83, 0.86], [3.75, 1.6, 2.33], [7.55, 3.17, 4.01], [0.53, 6.38, 6.14], [11.27, 0.54, 5.29], [4.54, 3.15, 4.61], [6.72, 5.51, 11.11], [4.67, 1.81, 11.35], [11.35, 4.55, 0.46], [2.27, 8.16, 1.71]], "Zr": [[7.84, 7.93, 8.5], [6.89, 6.57, 2.62], [6.79, 11.09, 10.23], [0.98, 9.78, 7.14], [10.36, 9.74, 9.34], [5.28, 8.05, 11.06], [4.4, 8.32, 7.81], [6.63, 2.46, 8.81]]}}, "density": {"method": "The volume that VASP's r²SCAN+rVV10 gave after the learned potential's quench.", "known_error": "It was 4% from the measured density (root mean square) in 45 oxide glasses and dense films.", "g_per_cm3": 4.75}, "thermal_conductivity": {"method": "Calculated by the harmonic theory of Allen and Feldman, in r²SCAN+rVV10 without spin, by our plane-wave PAW DFT code. That relaxed the cell's atoms again at its volume, to 0.003 eV/Å, and found its force constants by perturbation theory, at 500 eV and Γ. They were interpolated to 4×4×4 wavevectors, with the long-ranged forces of the Born charges. A mode's diffusivity sums its couplings to the others by the heat flux, and we gave that sum's delta function a Gaussian's standard deviation of 1 meV, which is four spacings of the lower half of the modes. The modes have Bose–Einstein statistics, and the structure is frozen at every temperature. Anharmonicity, the long free paths of sound waves, any electrons' heat and a film's interfaces are left out.", "known_error": "It usually reads low, and it failed its check on films. For about 55 bulk oxide glasses at room temperature, it gave a median 0.8 of the measured value, and 0.65 to 1.1 for eight in ten. About a quarter of those were measured as diffusivities, which we multiplied by our own heat capacities. For 19 oxide and nitride films the median was 0.8 too, but that range was 0.5 to 1.6, and it predicted the changes between one laboratory's films no better than assuming none. In–Zn and In–Ga–Zn oxides read 0.45 to 0.75, and no oxide of Hf or Zr could be checked. Other temperatures are nearly unchecked, and the cold values can be much lower still, as Si₃N₄'s was at 100 K.", "at_300_k_w_per_m_k": 0.526, "along_x_y_and_z_at_300_k_w_per_m_k": [0.484, 0.496, 0.596], "by_temperature_w_per_m_k": {"100 K": 0.315, "150 K": 0.4, "200 K": 0.457, "250 K": 0.497, "300 K": 0.526, "400 K": 0.562, "500 K": 0.584, "600 K": 0.597}}, "dielectric_response": {"method": "Perturbation theory in r²SCAN+rVV10 by our DFT code, on a shifted 2×2×2 mesh, with the ions' part from the harmonic modes at Γ. One soft mode can dominate that part in a cell.", "known_error": "These weren't themselves checked against measurements. In 356 oxide cells both constants were a median 2% above those of a method in VASP, whose static constant erred by about 25% against measured oxides. That one was 1.6 to 1.8 times too high for five of nine films with much La or Zr, and only 0.4 to 0.6 of the four highest measured constants, those of Nb₂O₅, SrTa₂O₆, LaLuO₃ and a bismuth borate.", "electronic_dielectric_constant": 3.31, "static_dielectric_constant": 14.0, "mean_born_charges_e": {"Ba": 2.72, "La": 3.96, "O": -2.13, "Si": 3.07, "Zr": 4.56}}, "run_times": ["r²SCAN+rVV10 relaxation, perturbation theory with a field and Allen–Feldman sums in our DFT code (99 atoms): 618 s on 16 vCPUs (AMD EPYC)."]}